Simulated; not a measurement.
{"formula": "CaTaNbIr2", "space_group": "I-4m2", "property": "optical response and colour of a metal", "method": {"name": "r²SCAN", "program": "dft", "known_error": "In our tests on 21 metals, its reflectance near 633 nm missed the measured one by 4 percentage points in the median, but by 19 to 28 in copper, TiN and AuAl₂, and in an earlier test by 38 in VN."}, "notes": ["The spectrum is that of independent particles, without local fields or spin–orbit coupling. The free electrons' damping isn't calculated, but taken as 0.1 eV. The transitions between bands are smeared by 0.1 eV, and their lifetimes, which would smooth peaks and dips, are left out.", "A reflectance is a flat surface's at normal incidence, and the colour is that of its mirror reflection in daylight. They and ε are means over polarisations. The film is free-standing and has that mean ε, and the sunlight is AM1.5G. The sphere is far smaller than the wavelength, and a value for a range is a mean over photon energy. The dip is the lowest clear local minimum from 390 to 750 nm, and its place is only rough.", "The lowest plasmon is taken as the first energy at which ε₁ rises through zero with an ε₂ under 2, or under 5 if that zero is sharp. The strongest peak of energy loss can lie far higher. Over 8 eV ε₁ often grazes zero, so the plasmon can be many eV wide, and another zero could have counted. Its energy hasn't been tested against measurement."], "structure": {"cell": {"a": 4.444, "c": 10.421}, "sites": [["Ca", "2a", 0, 0, 0], ["Ta", "2c", 0, 0.5, 0.25], ["Nb", "2d", 0, 0.5, 0.75], ["Ir", "4e", 0, 0, 0.3751]], "relaxed_in": "r²SCAN", "starting_structure": "a calculated one from the Open Quantum Materials Database"}, "values": {"unscreened_plasma_energy_of_free_electrons_eV": 3.67, "polarisation_of_plasmon_and_onset": "none, as they are those of the mean ε", "lowest_plasmon_eV": 14.48, "interband_onset_eV": null, "reflectance_percent": {"450 nm": 43, "550 nm": 41, "633 nm": 42, "650 nm": 42}, "permittivity_at_633_nm": {"ε1": 5.3, "ε2": 13}, "dip_in_reflectance": {"wavelength_nm": 540, "reflectance_percent": 41}, "interband_ε2": {"0.5 eV": 25, "0.75 eV": 37, "1 eV": 40, "1.25 eV": 19, "1.5 eV": 14, "2 eV": 13, "3 eV": 12, "5 eV": 14}, "colour_CIELAB": {"L*": 71, "a*": 2, "b*": -1, "C*": 2}, "sunlight_absorbed_by_an_opaque_piece_percent": 51, "daylight_through_a_10_nm_film_percent": 33, "width_of_hyperbolic_range_eV": 0.0, "absorption_of_a_small_sphere_in_water_um2_per_um3": {"400 to 700 nm": 13, "700 to 1350 nm": 7.5}, "mean_interband_ε2_from_800_to_2500_nm": 28}, "ground_state": {"method": "r²SCAN", "program": "dft", "energy_above_hull_meV_per_atom": 2, "magnetic_order": "none"}, "notes_on_the_results": {"notes": ["The free electrons' plasma energy is 3.67 eV (3.6 across c and 3.7 along c). The mean ε₁ first rises through zero at 0.57 eV, but with an ε₂ of 36 that is too damped to count as a plasmon. The lowest zero that is sharp, or has little loss, is the plasmon at 14.48 eV.", "Up to 8 eV, the mean ε₂ of the transitions between bands has local peaks of 40 at 0.9 eV and 16 at 4.2 eV. It is already over 1 at 0.3 eV, the lowest energy that is looked at, so no onset is given. A clear window, in which it stays under 1 just above the plasmon, is looked for only where the plasmon lies under 5 eV.", "At 633 nm, by axis, ε is 6.9 + 11i across c and 2.1 + 17i along c. Depending on the polarisation, it reflects 38% across c and 49% along c, a contrast of 11 points.", "Between 0.5 and 5 eV, a small sphere of it in water absorbs with its most prominent peak at 3.26 eV, where its cross-section for each volume is 24 μm² per μm³ and ε is 0.11 + 7.9i for the polarisation that absorbs most. By 5 eV that cross-section has risen further, to 36. The sphere's plasmon needs ε₁ near −3.5 and a small ε₂.", "From 2.77 eV to 3.25 eV, ε₁ is negative for one polarisation and positive for another, and that is the widest of several such stretches. But to count as hyperbolic it has to be larger in size than ε₂ in both, and no such range is 0.05 eV wide. Within that stretch it comes nearest at 2.92 eV, where ε is 7.9 + 13i across c and −3.9 + 13i along c."]}, "run_times": {"this_property": ["r²SCAN single point with independent-particle optics (5 atoms, 600 k-points, 91 bands, k·p interpolation between the k-points): 59 s on 4 vCPUs (AMD EPYC)."]}}